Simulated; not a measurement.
{"formula": "TiAs2O7", "space_group": "C2/c", "property": "point defect", "of": {"defect": "Ho on Ti's site"}, "method": {"name": "HSE06 supercell at one k-point, with the atoms held where r²SCAN left them after a search in PBEsol, and corrected for its size, with the 4f electrons of Ho held in the core, as many as Ho³⁺ has", "program": "VASP 6.6.1, with our DFT code for the band gap and the permittivities, and pydefect 0.10.1 for the correction", "known_error": "This sort of defect wasn't checked systematically, but donors' levels deeper than 0.1 eV were 0.3 eV from measured ones on average, and anion vacancies' 0.5 eV; any level at which the 4f shell of Ho gains or loses an electron is missing, and so is any charge that needs one; it binds localised holes less deeply than our study in r²SCAN, by up to 2 eV in the widest gaps."}, "notes": ["Charges from +1 to −1 were calculated, in a supercell of 80 atoms whose images lie 10.3 Å apart. There, at one mean-value k-point, away from Γ, VASP relaxed ten defect structures with PBEsol, and then, with r²SCAN, the best at each charge that the defect held. A relaxation stops, often at its first step in the second functional, once it is predicted to gain under 4 meV more in the first or 8 meV in the second, and that gain is counted. One that runs out of steps may have up to 50 meV left. The size correction (after Kumagai and Oba) uses a static permittivity of 14 to 21 by axis.", "Only the nearest neighbours are listed, so longer bonds may be left out.", "In such a compound of Ti, HSE06's gap may be too wide as well as too narrow, and the levels' depths err with it.", "The remaining notes are on the crystal's structure and ground state.", "In a wide-gap oxide of Ti, V, Nb, Ta, Mo or W, the gap in r²SCAN is typically 0 to 15% below the measured edge of absorption, by our tests."], "caution": "Some of these results are doubtful; see the notes after them.", "values": {"host_band_gap_eV": 4.58, "stable_charges": [0, -1], "further_charges_may_be_stable": true, "transition_levels": [{"charges": "0/-1", "above_valence_band_eV": 0.72, "below_conduction_band_eV": 3.86}]}, "structure": {"cell": {"a": 6.903, "b": 7.973, "c": 9.459, "beta": 103.96}, "sites": [["Ti", "4a", 0, 0, 0], ["As", "8f", 0.1945, 0.3664, 0.1988], ["O", "4e", 0, 0.4716, 0.25], ["O", "8f", 0.1059, 0.1817, 0.13], ["O", "8f", 0.1296, 0.1607, 0.6466], ["O", "8f", 0.2408, 0.0086, 0.9228]], "relaxed_in": "r²SCAN", "starting_structure": "a measured one from the Crystallography Open Database"}, "ground_state": {"method": "r²SCAN", "program": "our DFT code", "energy_above_hull_meV_per_atom": 0, "magnetic_order": "none"}, "notes_on_the_results": {"notes": ["VASP then ran HSE06 on three of the defect's structures and on the perfect cell, with the atoms held. Those are the states that were stable in r²SCAN or might become so, and the hybrid hasn't tested any other charge. The valence-band top is the perfect cell's highest level, moved by r²SCAN's step from its k-point to the true top, and the gap of 4.6 eV is HSE06's by our DFT code.", "As the Fermi level rises through the gap, the defect's charge goes from 0 to −1. (0/−1) lies 0.72 eV above the valence-band top and 3.86 eV below the conduction-band bottom. No positive state was found to be stable in the gap (but no starting structure put a second hole into the first one's distortion).", "Counting from the valence-band top, the study from r²SCAN's energies, in the same gap, has (0/−1) at 1.16 eV. That study's energy at a charge of 0 isn't plain r²SCAN's, whose self-interaction tends to spread a carrier. The trapped hole's energy is taken from its orbital, as calculated in the same structure without that carrier.", "At a charge of −1, it has 6 O at 2.12 to 2.19 Å, where Ti had 6 O at 1.93 to 1.97 Å. At a charge of 0, with one unpaired electron and 69% of the atoms' spin on one O, it has 6 O at 2.09 to 2.27 Å, where Ti had 6 O at 1.93 to 1.97 Å.", "With self-interaction taken out, the study in r²SCAN traps a hole 1.16 eV from the valence-band top, at a charge of 0. Methods can differ by half an eV or more on such a carrier, even on one structure.", "The 4f electrons of Ho are held in the core, so any band edge, level or trapping that they would bring is left out. At a charge of +1, r²SCAN's own state would be stable. It is left out, since this method can't put a further hole's energy on the same footing as the trapped first one's, so the defect may well turn positive.", "Another form of this crystal is 5 meV per atom lower, so this one may be unstable to a distortion that this supercell can't hold."]}, "run_times": {"this_property": ["Our DFT code, r²SCAN single point (20 atoms, 45 k-points): 10 s on 4 vCPUs (AMD EPYC).", "Our DFT code, HSE06 single point with band energies (20 atoms, 30 k-points, bands at 3 k-points): 74 s on 16 vCPUs (AMD EPYC).", "Our DFT code, r²SCAN single point with band energies (20 atoms, 75 k-points, bands at 4 k-points): 29 s on 4 vCPUs (AMD EPYC).", "Our DFT code, r²SCAN DFPT Γ-point phonons, permittivity and Born charges with their ground state (20 atoms, 45 k-points, further k-points of its own for the field's response): 58 s on 16 vCPUs (AMD EPYC).", "pydefect, finite-size charge corrections, 18 runs: 2 to 5 s each on 4 vCPUs (AMD EPYC), summing to 52 s.", "Its runs, timed or not, include those on the perfect crystal, and the semilocal search for the defect's structures."]}}